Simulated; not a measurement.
{"formula": "Ca5Ga2N4", "space_group": "Cmce", "property": "surface energy and work function", "of": {"face": "(0 1 0)", "termination": "half a plane of Ca, with N at 0.88 Å and Ga at 1.03 Å beneath it as cut"}, "method": {"name": "r²SCAN on a slab", "program": "dft", "known_error": "In our r²SCAN tests on four faces of Fe and Ni, work functions were 0.25 to 1.0 eV too low, and Fe's mean surface energy matched measurement; other magnets' are untested."}, "notes": ["The slab was started in the crystal's magnetic order, and no other was tried at the face.", "The surface stress is rough: in our test on one face of a metal, it went from 0.8 to 1.9 N/m with the mesh and the thickness.", "The cut leaves half of one plane on each side, and a face that ends in a whole plane can have very different values.", "The cut breaks 5.8 Ca–N (2.41 to 2.45 Å) and 5.8 Ga–N (1.98 Å) bonds per nm², for the two new faces together.", "The slab is bare and stoichiometric. A learned potential (PET-OMat) chose its cut and starting positions, from which r²SCAN relaxed it. A reconstruction may have been missed, and no other thickness was tried.", "The remaining notes are on the crystal's structure and ground state.", "r²SCAN can give a metal moments that are too large, or that the real one lacks, and can choose the wrong order."], "caution": "Some of these results are doubtful; see the notes after them.", "values": {"surface_energy_J_per_m2": 1.25, "work_function_eV": 2.95, "tensile_surface_stress_averaged_over_directions_N_per_m": 1.0, "outer_atoms_move_out_from_slab_middle_A": {"Ca": 0.07}}, "structure": {"cell": {"a": 4.845, "b": 11.107, "c": 14.264}, "sites": [["Ca", "4a", 0, 0, 0], ["Ca", "8f", 0, 0.1157, 0.3267], ["Ca", "8f", 0, 0.2283, 0.5802], ["Ga", "8f", 0, 0.0929, 0.808], ["N", "8f", 0, 0.0794, 0.1572], ["N", "8f", 0, 0.1943, 0.9191]], "relaxed_in": "r²SCAN", "starting_structure": "a calculated one from the Materials Project", "slab": {"atoms": 44, "thickness_A": 11.1, "surface_cell": {"a": 4.84, "b": 14.26, "gamma": 90.0}}}, "ground_state": {"method": "r²SCAN", "program": "dft", "energy_above_hull_meV_per_atom": 0, "magnetic_order": "ferromagnetic", "kind_of_order_is_decided_in_this_method": false}, "notes_on_the_results": {"notes": ["The final run, on a finer mesh than the relaxation's, leaves forces of up to 0.09 eV/Å, so the moves are rough.", "Another cut of this face gives 1.13 J/m².", "The remaining notes are on the crystal's structure and ground state.", "The magnetic order is undecided, since no order with opposed spins was tried."]}, "run_times": {"this_property": ["The learned potential PET-OMat, first guess at the structure, which DFT may not use (22 atoms): 12 s on 4 vCPUs (AMD EPYC).", "The learned potential PET-OMat, screening and relaxations of candidate slabs, 4 runs: from 52 s (at most 96 atoms, 1 face) to 5.0 min (at most 96 atoms, 12 faces) on 16 vCPUs, summing to 10 min.", "r²SCAN relaxation in a fixed cell, 5 runs (spin-polarised, cell with vacuum): from 96 s (22 atoms, 64 k-points, 5 steps) to 7.9 min (110 atoms, 12 k-points, 5 steps) on 16 vCPUs (AMD EPYC), summing to 25 min.", "r²SCAN single point, 9 runs (spin-polarised): from 77 s (22 atoms, 576 k-points) to 5.5 min (44 atoms, 48 k-points, cell with vacuum) on 16 vCPUs, summing to 31 min.", "Together these used 18 vCPU-hours.", "These runs were for 5 cuts of its faces together."]}}